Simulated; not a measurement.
{"formula": "MgPaI6", "space_group": "C2/m", "property": "band gap", "method": {"name": "HSE06, without phonons or spin–orbit coupling", "program": "dft", "known_error": "We have no test on such magnets, and in our tests on four magnetic dioxides of actinides HSE06 missed the measured gap by 0.3 eV on average."}, "notes": ["Spin–orbit coupling, which is left out, splits a partly filled f shell, and may change this gap markedly.", "Coordinates of k are in the reciprocal axes of the conventional cell.", "The remaining notes are on the crystal's structure and ground state.", "Few compounds of Pa have been made, so a missing competing phase is likelier than usual.", "A partly filled 5f shell has several states in r²SCAN, and a calculation can end in one that is up to 0.1 eV per atom above the lowest, with another gap and another ranking of the magnetic orders.", "r²SCAN puts the filled 5f levels of protactinium too high and the empty ones too low, so the real gap may be much wider than r²SCAN's, as it was by 1.5 to 2 eV in our tests of three dioxides.", "r²SCAN+rVV10 can choose the wrong magnetic order, or give one to a crystal that really has none."], "caution": "The crystal's structure or ground state is in some doubt; see the notes after the results.", "structure": {"cell": {"a": 7.326, "b": 12.808, "c": 7.331, "beta": 109.48}, "sites": [["Mg", "2a", 0, 0, 0], ["Pa", "2d", 0, 0.5, 0.5], ["I", "4i", 0.2514, 0, 0.7517], ["I", "8j", 0.2369, 0.1635, 0.2402]], "relaxed_in": "r²SCAN+rVV10", "starting_structure": "a calculated one from the Alexandria database"}, "values": {"band_gap_eV": 2.94, "gap_type": "direct", "valence_top_at": "zone-boundary point k = (0, 1, 0)", "conduction_bottom_at": "zone-boundary point k = (0, 1, 0)", "least_direct_gap_eV": 2.94, "band_gap_with_spin_orbit_eV": null}, "ground_state": {"method": "r²SCAN+rVV10", "program": "dft", "energy_above_hull_meV_per_atom": 33, "band_gap_eV": 1.06, "band_gap_with_spin_orbit_eV": 0.88, "magnetic_order": "ferromagnetic", "kind_of_order_is_decided_in_this_method": false}, "notes_on_the_results": {"notes": ["Both edges belong to the majority spin.", "The valence bands are as high at Γ, to within 0.01 eV.", "HSE06 with spin–orbit coupling isn't set up here for magnets. The change that the coupling makes in r²SCAN+rVV10 would leave a gap of 2.76 eV, but what it does to this partly filled shell there needn't hold in HSE06.", "The remaining notes are on the crystal's structure and ground state.", "The ground state's moments on protactinium are the spins alone, without the orbital moments that spin–orbit coupling brings. The real moments on protactinium, and their order, may be quite different, or they may vanish.", "The magnetic order is undecided, since the lowest states are too close to rank with confidence. The spins lie 7.3 Å or more apart and hardly couple, so they would be paramagnetic at all but the lowest temperatures."]}, "run_times": {"this_property": ["HSE06 single point with band energies, 2 runs (8 atoms, 3×3×3 k-mesh, bands at 8 k-points, spin-polarised): 5.3 to 7.6 min each on 16 vCPUs (Intel Xeon).", "PBEsol+U single point, 2 runs (8 atoms, 8 k-points, spin-polarised): 21 to 24 s each on 4 vCPUs (Intel Xeon).", "PBEsol+U search for the lowest filling of the orbitals (8 atoms, 8 k-points, spin-polarised, light settings): 73 s on 4 vCPUs (Intel Xeon).", "Together these used 3.6 vCPU-hours."]}}